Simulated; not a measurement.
{"formula": "CaY3Mg2", "space_group": "P4/mmm", "property": "Bader charges", "method": {"name": "r²SCAN, with Bader's analysis of the density", "program": "our DFT code", "known_error": "In our tests on over 100 crystals, our DFT code's and VASP's mean charges of an element differed by 0.01 e in the median, and by about 0.3 e at most, in perchlorates, where our DFT code's match a calculation with all the electrons."}, "notes": ["Sites are numbered by element in the order of the structure's list, and are given only where an element's atoms differ by 0.05 e or more.", "A Bader charge is not an oxidation state: in a salt it's usually smaller, and in an alloy it also counts how the atoms share the space.", "Our own script averages the atoms' charges, and gives any maximum of the density on a bond between two like atoms of a non-metal or metalloid to those atoms.", "Electrons between the atoms, as in an electride, count as an atom's unless the density has a maximum there."], "caution": "The crystal's structure or ground state is in some doubt; see the notes after the results.", "structure": {"cell": {"a": 3.81, "c": 12.831}, "sites": [["Ca", "1a", 0, 0, 0], ["Y", "1d", 0.5, 0.5, 0.5], ["Y", "2h", 0.5, 0.5, 0.2091], ["Mg", "2g", 0, 0, 0.3542]], "relaxed_in": "r²SCAN", "starting_structure": "a calculated one from the Alexandria database"}, "values": {"mean_charges_e": {"Ca": 1.07, "Y": 0.4, "Mg": -1.14}, "charges_of_unlike_sites_e": {"Y1": 0.96, "Y2": 0.12}, "mean_basin_volumes_Å3": {"Ca": 20.4, "Y": 33.3, "Mg": 33.1}}, "ground_state": {"method": "r²SCAN", "program": "our DFT code", "energy_above_hull_meV_per_atom": 52, "magnetic_order": "antiferromagnetic", "kind_of_order_is_decided_in_this_method": false}, "notes_on_the_results": {"notes": ["The remaining notes are on the crystal's structure and ground state.", "The magnetic order is undecided, since the lowest states are too close to rank with confidence. DFT often gives a metal weak moments that the real one lacks, so this one's may not be real.", "In its magnetic order, a distortion strains the crystal by up to 0.5%, which is averaged out in the structure that is given."]}, "run_times": {"this_property": ["Our DFT code, r²SCAN single point with Bader charges (12 atoms, 256 k-points, spin-polarised): 1.7 min on 16 vCPUs (AMD EPYC)."]}}